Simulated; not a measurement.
{"formula": "Al2SbP", "space_group": "I-42d", "property": "electric field gradients and quadrupole couplings", "method": {"name": "r²SCAN+rVV10", "program": "dft", "known_error": "In our tests on 74 crystals, 83 quadrupole couplings of various elements lay typically 10% from the measured ones, and within 25% four times in five, though small ones can be far off."}, "notes": ["The gradients are for atoms at rest. Vzz is the tensor's principal value of largest size. A coupling is the size of eQVzz/h, for the isotope's tabulated quadrupole moment Q (Stone, IAEA, INDC(NDS)-0833, 2021).", "Spin–orbit coupling is left out, which can move the gradients at and beside Sb. In our tests it moved some heavy elements' by next to nothing, and Bi's in Bi₂Se₃ by over half.", "The remaining notes are on the crystal's structure and ground state.", "The gap in r²SCAN+rVV10 is typically 20 to 30% too narrow, by our tests."], "values": {"sites": {"Al": {"Vzz_1e21_V_per_m2": -0.62, "asymmetry": 0.46, "isotope": "27Al", "quadrupole_coupling_size_MHz": 2.19, "highest_NQR_line_MHz": 0.631}, "Sb": {"Vzz_1e21_V_per_m2": -1.63, "asymmetry": 0.0, "Vzz_axis": "along c", "isotope": "121Sb", "quadrupole_coupling_size_MHz": 21.4, "highest_NQR_line_MHz": 6.42}, "P": {"Vzz_1e21_V_per_m2": 0.65, "asymmetry": 0.0}}}, "structure": {"cell": {"a": 5.814, "c": 11.541}, "sites": [["Al", "8d", 0.2879, 0.25, 0.125], ["Sb", "4a", 0, 0, 0], ["P", "4b", 0, 0, 0.5]], "relaxed_in": "r²SCAN+rVV10", "starting_structure": "a calculated one from the Alexandria database"}, "ground_state": {"method": "r²SCAN+rVV10", "program": "dft", "energy_above_hull_meV_per_atom": 36, "magnetic_order": "none"}, "notes_on_the_results": {"notes": ["By Löwdin's projections, Sb's p orbital along the axis of Vzz holds 1.23 electrons, and the two across it 1.22 each on average. These counts move charge from anions to cations, so they compare only between sites with like neighbours, and to about 0.03 electron. In our tests an imbalance of under 0.2 electron followed the gradient poorly."]}, "run_times": {"this_property": ["r²SCAN+rVV10 single point with electric field gradients (8 atoms, 200 k-points): 13 s on 4 vCPUs (AMD EPYC).", "r²SCAN+rVV10 single point (8 atoms, 200 k-points): 11 s on 4 vCPUs (AMD EPYC).", "Together these used 96 vCPU-seconds."]}}